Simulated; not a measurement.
{"formula": "MgMn5I12", "space_group": "C2/m", "property": "relaxed structure and formation energy", "method": {"name": "r²SCAN+U+rVV10 (U = 1.7 eV on Mn)", "program": "our DFT code", "known_error": "On oxides and halides with a U in our tests, it missed measured formation enthalpies by 0.03 eV per atom and volumes by 2% on average. Its competing phases and elements may have used any of our builds. Put on one zero, their energies agreed within 0.13 meV per atom in nine of ten, but about one magnetic run in fifty ended in another state."}, "notes": ["A learned potential took the relaxation's first steps, and DFT finished it. No distortion of lower symmetry was looked for, except any that an order of spins or orbitals brings, so the crystal may be unstable against one.", "The values with spin–orbit coupling rest on a further run, with no atom moved and the spins started along c. All the others leave it out. In our tests on six compounds, our DFT code and VASP differed by 0.01 eV per atom on average in the coupling's effect on the formation energy.", "The hull is built from a list of measured and predicted phases of these elements, in the same method. Most of those were relaxed by a learned potential and then loosely by DFT, which in a few left the potential's cell as it was.", "The energies of the metals with a U, and of O₂, F₂ and Cl₂, each have a shift that is fitted to measured formation enthalpies.", "A label such as Mn1 counts that element's sites, in the structure's order.", "The formation energy is relative to hcp Mg, Mn's fitted energy and solid I₂.", "Our list of phases has no other structure of this formula, so none was compared.", "In our tests on five chlorides and bromides, the gap in r²SCAN with a U was up to 1.5 eV too narrow.", "With spin–orbit coupling a gap in r²SCAN+U+rVV10 is usually too narrow, so it needn't be nearer the real one than the gap without.", "r²SCAN+U+rVV10 can choose the wrong magnetic order, or give one to a crystal that really has none."], "caution": "Some of these results are doubtful; see the notes after them.", "structure": {"cell": {"a": 7.18, "b": 12.439, "c": 13.928, "beta": 99.89}, "sites": [["Mg", "2a", 0, 0, 0], ["Mn", "2d", 0, 0.5, 0.5], ["Mn", "4g", 0, 0.3333, 0], ["Mn", "4h", 0, 0.1667, 0.5], ["I", "4i", 0.1262, 0, 0.3785], ["I", "4i", 0.293, 0, 0.8784], ["I", "8j", 0.1262, 0.3333, 0.3785], ["I", "8j", 0.2073, 0.1668, 0.1216]], "relaxed_in": "r²SCAN+U+rVV10 (U = 1.7 eV on Mn)", "before_relaxation": {"source": "a guess, made by putting other elements into another crystal's structure, and relaxing or resizing it with learned potentials", "space_group": "C2/m", "cell": {"a": 7.227, "b": 12.521, "c": 15.397, "beta": 90.14}, "sites": [["Mg", "2a", 0, 0, 0], ["Mn", "2d", 0, 0.5, 0.5], ["Mn", "4g", 0, 0.3334, 0], ["Mn", "4h", 0, 0.1666, 0.5], ["I", "4i", 0.1662, 0, 0.3928], ["I", "4i", 0.3344, 0, 0.8923], ["I", "8j", 0.1662, 0.3333, 0.3928], ["I", "8j", 0.1681, 0.1675, 0.1075]]}}, "values": {"formation_energy_eV_per_atom": -0.911, "energy_above_hull_meV_per_atom": 0, "band_gap_eV": 2.83, "density_g_per_cm3": 4.94, "volume_Å3_per_atom": 34.04, "magnetic_order": "ferrimagnetic", "kind_of_order_is_decided_in_this_method": false, "net_moment_μB_per_formula_unit": 5.0, "formation_energy_with_spin_orbit_eV_per_atom": -0.892, "band_gap_with_spin_orbit_eV": 2.52, "dimensions_of_bonding": 2, "is_polar": false, "nearest_neighbours_Å": {"Mg–I": 2.92, "Mn–I": 2.92}, "neighbours": {"Mg": "6 I at 2.92 Å [MgI₆ octahedron]", "Mn1, Mn2 and Mn3": "6 I at 2.92 Å [MnI₆ octahedron]", "I1 and I3": "3 Mn at 2.92 Å", "I2 and I4": "2 Mn at 2.92 Å and 1 Mg at 2.92 Å"}, "lowest_mixture_of_other_formulas": [{"formula": "MnI2", "space_group": "P-3m1", "share_of_atoms": 0.8, "formation_energy_eV_per_atom": -0.848, "structure_is_from": "the Materials Project"}, {"formula": "Mg5MnI12", "space_group": "C2/m", "share_of_atoms": 0.2, "formation_energy_eV_per_atom": -1.16, "structure_is_from": "Alexandria"}], "energy_above_that_mixture_meV_per_atom": 0}, "notes_on_the_results": {"notes": ["Through its 6 I, Mg shares edges with 6 Mn. Through their 6 I, Mn1 and Mn3 each share edges with 6 Mn. Through its 6 I, Mn2 shares edges with 3 Mg and 3 Mn.", "The strongest bonds, judged by their lengths, form layers, and the shortest contact between those is I–I at 4.26 Å.", "The magnetic order is undecided, since the lowest states are too close to rank with confidence.", "Occupations of the d shells' natural orbitals, out of 1 for each spin, with U = 1.7 eV on Mn: Mn1, majority 1.00 × 5 and minority 0.11 × 2, 0.02 × 3; Mn2, majority 1.00 × 5 and minority 0.11 × 2, 0.02 × 3; Mn3, majority 1.00 × 5 and minority 0.11 × 2, 0.02 × 3.", "Whether the band gap is direct is left open, since the calculated cell is nearly 3 copies of a smaller one, whose bands it folds together.", "Its band edges weren't searched for again with spin–orbit coupling, so its gap with that may be too wide."]}, "run_times": {"relaxation_and_ground_state": ["The learned potential PET-OMat, first guess at the structure, which DFT may not use (18 atoms): 12 s on 4 vCPUs (AMD EPYC).", "Our DFT code, r²SCAN+U+rVV10 single point, 32 runs (spin-polarised): from 11 s (36 atoms, 6 k-points, light settings) to 35 s (36 atoms, 8 k-points, light settings) on 16 vCPUs (Intel Xeon), summing to 9.7 min.", "Our DFT code, r²SCAN+U+rVV10 single point, 8 runs (18 atoms, 12 k-points, spin-polarised, light settings): 25 to 42 s each on 4 vCPUs (Intel Xeon), summing to 4.5 min.", "Our DFT code, r²SCAN+U+rVV10 relaxation, 7 runs (spin-polarised): from 12 s (18 atoms, 16 k-points, 2 steps) to 2.2 min (36 atoms, 48 k-points, 2 steps) on 16 vCPUs (Intel Xeon), summing to 7.5 min.", "Our DFT code, r²SCAN+U+rVV10 single point with band energies, 3 runs (18 atoms, spin-polarised): from 15 s (12 k-points, bands at 13 k-points) to 90 s (96 k-points, bands at 69 k-points) on 16 vCPUs (Intel Xeon), summing to 3.0 min.", "Our DFT code, r²SCAN+U+rVV10+SOC single point with band energies (18 atoms, 12 k-points, bands at 13 k-points): 38 s on 16 vCPUs (Intel Xeon).", "Together these used 5.9 vCPU-hours."]}}